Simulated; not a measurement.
{"formula": "NaMn(CO3)(PO4)", "space_group": "P2_1", "property": "refractive index and optical absorption", "method": {"name": "r²SCAN+U by independent particles, moved to HSE06's gap, without excitons, local fields, phonons or spin–orbit coupling", "program": "dft", "known_error": "We have no test on magnets, and in our tests on 54 other crystals with direct gaps over 1.2 eV, it missed the refractive index measured below the gap by 3% on average."}, "notes": ["In a magnet one shift for all transitions is crude, and those within an ion's own shell, which colour many such crystals, are missing.", "The onsets share the error of HSE06's gap. In our tests on 44 magnetic insulators of 3d metals, HSE06 missed the measured gap, mostly an edge of absorption, by 0.7 eV on average, and was usually too wide.", "The remaining notes are on the crystal's structure and ground state.", "In our tests on oxides, the gap in r²SCAN with a U missed measured ones by 0.5 eV on average, and was about as often too wide as too narrow.", "r²SCAN+U can choose the wrong magnetic order, or give one to a crystal that really has none."], "caution": "The crystal's structure or ground state is in some doubt; see the notes after the results.", "structure": {"cell": {"a": 5.067, "b": 6.144, "c": 9.048, "beta": 88.14}, "sites": [["Na", "2a", 0.1951, 0, 0.2806], ["Mn", "2a", 0.2332, 0.1901, 0.8442], ["C", "2a", 0.3478, 0.1905, 0.5899], ["P", "2a", 0.2893, 0.6953, 0.9346], ["O", "2a", 0.105, 0.1966, 0.6472], ["O", "2a", 0.1224, 0.7018, 0.0778], ["O", "2a", 0.2238, 0.4994, 0.8363], ["O", "2a", 0.2299, 0.8881, 0.8336], ["O", "2a", 0.4079, 0.1784, 0.4592], ["O", "2a", 0.4154, 0.1873, 0.0275], ["O", "2a", 0.5153, 0.1969, 0.6991]], "relaxed_in": "r²SCAN+U (U = 1.7 eV on Mn)", "starting_structure": "a calculated one from the Materials Project"}, "values": {"refractive_index_at_long_wavelengths": 1.79, "electronic_permittivity": 3.21, "refractive_index_at_589_nm": 1.86, "refractive_index_at_589_nm_by_polarisation": {"at 13° from a": 1.77, "along b": 1.79, "at 15° from c": 2.02}, "birefringence_at_long_wavelengths": 0.206, "birefringence_at_589_nm": 0.254, "abbe_number": 14, "onset_of_direct_absorption_at_1_per_μm_eV": 3.65, "onset_above_band_gap_eV": 0.11, "onset_of_direct_absorption_at_10_per_μm_eV": 3.78, "direct_absorption_at_589_nm_per_μm": 0, "efficiency_of_an_ideal_solar_cell_0.5_μm_thick_by_direct_absorption_percent": 0.8}, "ground_state": {"method": "r²SCAN+U", "program": "dft", "energy_above_hull_meV_per_atom": 13, "magnetic_order": "antiferromagnetic"}, "notes_on_the_results": {"notes": ["Every transition is moved up by 1.26 eV, which makes the least direct gap 3.56 eV, as in HSE06. The band gap in HSE06 is 3.54 eV, and without phonons nothing is absorbed between the two.", "The transition across r²SCAN+U's least direct gap is forbidden or nearly so: its Kane energy 2|p|²/m is under 0.01 eV. The first transition at that point whose mean Kane energy is 1 eV or more lies 2.35 eV higher.", "The polarisations' onsets lie close together: their spread, from where one reaches 1 per μm to where all do, is 0.05 eV.", "Up to 11 eV, the mean ε₂, smoothed by 0.1 eV, has 6 peaks, of which the lowest in energy and the most prominent are 3.7 at 4.0 eV, 3.3 at 5.4 eV, 1.8 at 7.0 eV and 2.4 at 9.3 eV.", "The remaining notes are on the crystal's structure and ground state.", "The crystal's relaxation moved far from the starting structure.", "Another structure of this formula, one from the Materials Project in space group P-1, lies 6 meV per atom below the crystal.", "In rougher runs, whose k-points may differ, another magnetic order lies only 0.9 meV per Mn above the one that is given, and has a gap in r²SCAN+U that is about 0.3 eV narrower."]}, "run_times": {"this_property": ["HSE06 single point with band energies (44 atoms, 16 k-points, bands at 7 k-points, spin-polarised): 3.0 min on 32 vCPUs (Intel Xeon).", "r²SCAN+U single point with independent-particle optics (44 atoms, 64 k-points, 294 bands, k·p interpolation between the k-points, spin-polarised): 13 min on 16 vCPUs (Intel Xeon).", "r²SCAN+U single point with independent-particle optics (44 atoms, 64 k-points, 1 k-point for the optics, 81 empty bands, spin-polarised): 6.1 min on 16 vCPUs (Intel Xeon).", "Together these used 6.6 vCPU-hours."]}}